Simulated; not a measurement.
{"step": "cyclo[C(CH3)N(CH3)SiHN(CH3)]* → SiHN(C(CH3)(NCH3))(CH3)*", "face": "Co(0001)", "about": "Part of a network of reactions for the thermal atomic layer deposition of Co on itself. The slab was cut from the crystal at rev-vdW-DF2's lattice (a = 2.478, c = 4.003 Å), and is 6.0 Å thick, with its lowest 50% of atoms held. It's a magnet in rev-vdW-DF2, with up to 1.7 μB on an atom, and the learned potentials that proposed its structures take no spin. In rev-vdW-DF2's tests of this slab with Cl, CO and an adatom, a finer k-mesh than the energies' moved an energy of adsorption by up to 0.02 eV (1.2%), a wider cell (where the site was the same) by 0.01 eV (0.7%), and more held layers by 0.02 eV (0.9%), where the percentages are of those energies' mean size. r²SCAN+rVV10 makes the clean slab a stronger magnet than rev-vdW-DF2 does (1.80 μB an atom against 1.67), and can stand apart on it: counted from CH₄ and H₂, it puts a C atom 0.67 eV higher, against at most 0.13 on the pure metals without spin.", "method": "Plane-wave PAW DFT in our DFT code. rev-vdW-DF2 made the structures and vibrations, from starts that learned potentials proposed, and r²SCAN+rVV10, optB88-vdW and RPBE are single points on those structures. optB88-vdW is close kin to rev-vdW-DF2, so their agreement shows little, and RPBE has no dispersion, so it binds large fragments too weakly. A star marks what is adsorbed. Each fragment is alone in its cell on a clean face, where a film that grows is crowded and rough. Energies are electronic, with no zero-point energy unless they say so. The slab is Co64, with its lowest 32 atoms held, in a cell of 0.85 nm² by 22.5 Å, with a dipole correction. Its k-mesh is 2×2 shifted for structures and 3×3 shifted for energies, which are extrapolated from a Gaussian smearing of 0.2 eV. Each energy had a search for lower electronic states. rev-vdW-DF2's also tested for a magnet, and the other methods have spin only where it found one. Wavenumbers are with the slab held still, so by the reduced mass the stretch of a bond to one of its atoms is too low, by up to about half where that atom is much the lighter. Reactants and products are each at their lowest found, and apart, from runs that aren't among those timed here. Atoms count as bonded within 1.22 times the sum of their covalent radii plus 0.1 Å, and hollows of different stacking aren't told apart.", "search": "The learned potential PET-MAD began 18 scans and 40 guesses with the bonds half made, and refined the lowest, which it also tried at 24 other places. Another learned potential climbed from 32 copies of the lowest tops. DFT tried 3 of the lowest paths, and a lower one may exist. Moves between sites and conformers are taken to be faster than the step. One calculator jumped between all these structures, which is the likely cause of any warning on its trajectory's energy.", "known_errors": ["Against 15 barriers of small molecules on Ru, Rh, Ir and NiAl, derived from measurements (three are those of functionals that match molecular beams, one of them RPBE), the mean absolute error was 0.41 eV (46% of the mean size) in rev-vdW-DF2, 0.50 (55%) in r²SCAN+rVV10, 0.35 (39%) in optB88-vdW and 0.16 (18%) in RPBE. On average rev-vdW-DF2 put the 7 from the gas 0.56 eV (77%) too low, the 5 splittings on the surface 0.29 eV (31%) too low and the 3 recombinations 0.28 eV (22%) too high. In rev-vdW-DF2, 29 differences between them of over 0.2 eV (0.87 on average) were 58% off, and 86% had the right sign. So rev-vdW-DF2 missed our pass mark (0.2 eV and 25%, with differences under 50% off and 85% right in sign). RPBE met it. Trends between faces are barely tested. No measured case had a halogen, a precursor or a large ligand, or was on Mo or a silicide.", "A random 162 steps were searched again on PET-MAD alone, about three times as hard and from another seed. In rev-vdW-DF2 its top was over 0.1 eV lower (about 14% of a typical barrier) in 24, and that much higher in 11. Only 10 of the lower ones were converged saddles that lead to the products, and those were at most 0.5 eV lower.", "As a test of the program alone, VASP made r²SCAN+rVV10 single points on the same structures for 1099 steps of smaller fragments without spin. Its barriers differed from our DFT code's by a mean 0.004 eV (0.6% of their mean size), and by at most 0.03."], "outcome": "The top is a saddle that was converged on DFT's forces, with a negative curvature along its mode. DFT relaxations from its two sides gave the structures before and after it. Those could stop at 0.05 eV/Å, so either may be a shelf and no true minimum. It's the highest point of a path of several stages, not all of which DFT followed. This stage only stretches the bond past its limit, and the step then ends over a later saddle, 0.04 eV lower in rev-vdW-DF2.", "top_above_the_reactants_eV": {"rev-vdW-DF2": 0.24, "r²SCAN+rVV10": 0.06, "optB88-vdW": 0.27, "RPBE": 0.25, "range": "0.21 eV, 102% of their mean size (0.21 eV without RPBE)"}, "reaction_energy_eV": {"rev-vdW-DF2": -0.01, "r²SCAN+rVV10": -0.18, "optB88-vdW": -0.06, "RPBE": -0.3, "range": "0.29 eV, 211% of their mean size (0.17 eV without RPBE)", "signs": "too near zero to tell"}, "rates": {"about": "By transition-state theory, at kT/h over the highest in free energy of the top and the two sides, with no tunnelling, diffusion or count of equivalent paths. Where two fragments meet, a constant is per site, and is to be multiplied by both coverages. The adsorbate's atoms vibrate harmonically on a rigid slab, with imaginary modes and those under 50 cm⁻¹ raised to that, which understates the entropy of what is loosely bound.", "°C": [200, 300, 400], "forward": {"rev-vdW-DF2_zero_point_change_to_the_top_eV": -0.02, "rev-vdW-DF2_prefactor_over_the_top_at_300_°C_per_s": "6.4e+12", "log10_rate_constant_per_s": {"rev-vdW-DF2": [10.5, 10.9, 11.2], "r²SCAN+rVV10": [12.4, 12.5, 12.6], "optB88-vdW": [10.1, 10.6, 11.0], "RPBE": [10.3, 10.8, 11.1], "range": [2.3, 1.9, 1.6], "range_without_RPBE": [2.3, 1.9, 1.6]}}, "backward": {"rev-vdW-DF2_zero_point_change_to_the_top_eV": -0.03, "rev-vdW-DF2_prefactor_over_the_top_at_300_°C_per_s": "9.1e+11", "log10_rate_constant_per_s": {"rev-vdW-DF2": [9.6, 10.0, 10.3], "r²SCAN+rVV10": [9.8, 10.2, 10.5], "optB88-vdW": [8.8, 9.4, 9.8], "RPBE": [6.5, 7.4, 8.1], "range": [3.3, 2.8, 2.4], "range_without_RPBE": [1.0, 0.8, 0.7]}}}, "in_rev-vdW-DF2": {"apart": {"cyclo[C(CH3)N(CH3)SiHN(CH3)]*": "C to 1 Co; N to 1 Co (×2); Si to 3 Co", "SiHN(C(CH3)(NCH3))(CH3)*": "N to 1 Co (×2); Si to 3 Co"}, "along_the_path": {"before": {"eV_against_the_top_on_the_structures_mesh": -0.25, "parting_N6–Si11_Å": 1.85, "bonded": "C to 1 Co; N to 1 Co (×2); Si to 3 Co"}, "top": {"eV_against_the_top_on_the_structures_mesh": 0.0, "parting_N6–Si11_Å": 2.06, "bonded": "C to 1 Co; N to 2 Co; Si to 3 Co; N to 1 Co"}, "after": {"eV_against_the_top_on_the_structures_mesh": -0.13, "parting_N6–Si11_Å": 2.64, "bonded": "C to 1 Co; N to 2 Co; Si to 3 Co; N to 1 Co"}}, "at_the_top": {"bonds_to_the_slab_Å": {"C5–Co(s)": [2.0], "N6–Co(s)": [2.06, 2.26], "Si11–Co(s)": [2.21, 2.33, 2.56], "N13–Co(s)": [2.03]}, "own_bonds_Å": {"C1–C5": 1.5, "C5–N6": 1.44, "N6–C7": 1.47, "N6–Si11": 2.06, "Si11–H12": 1.51, "C5–N13": 1.45, "Si11–N13": 1.85, "N13–C14": 1.46}, "bader_charge_e": -0.11, "bader_charges_e": {"C1": 0.03, "C5": 0.49, "N6": -1.2, "C7": 0.3, "Si11": 1.73, "N13": -1.32, "C14": 0.32}, "work_function_eV": {"clean": 5.21, "with_it": 3.68}, "d_band_centre_of_the_bonded_atoms_when_clean_eV": -1.39, "moment_of_the_cell_μB": {"clean": 106.89, "with_it": 104.8}, "largest_move_of_a_slab_atom_Å": 0.22, "wavenumbers_cm-1": "93i 85 95 157 161 182 193 212 230 253 271 293 299 309 345 424 494 551 578 599 696 738 837 1001 1008 1081 1088 1096 1117 1139 1182 1231 1347 1385 1393 1408 1415 1422 1428 1431 1441 2040 2888 2894 2900 2952 2962 2997 3000 3008 3035", "structure_Å": "C1 0.00 0.00 3.13; H2 1.08 -0.16 3.02; H3 -0.19 1.08 3.04; H4 -0.31 -0.33 4.15; C5 -0.76 -0.74 2.07; N6 -0.53 -2.16 1.87; C7 0.38 -2.87 2.79; H8 1.43 -2.60 2.60; H9 0.12 -2.64 3.83; H10 0.26 -3.95 2.61; Si11 -2.57 -2.45 1.85; H12 -2.69 -2.99 3.25; N13 -2.20 -0.65 2.05; C14 -2.90 0.31 2.91; H15 -2.68 0.12 3.98; H16 -3.98 0.19 2.75; H17 -2.63 1.34 2.66; Co(s) 0.01 -0.72 0.22; Co(s) -1.16 -2.91 0.05; Co(s) -3.74 -2.88 0.03; Co(s) -2.49 -0.64 0.04"}}, "run_times": ["a search for a fragment's poses with the learned potential PET-MAD (81 atoms): 640 s on 16 vCPUs (AMD EPYC).", "a search for a step's saddles with the learned potential PET-MAD (81 atoms): 667 s on 16 vCPUs (Intel Xeon).", "rev-vdW-DF2 search for a saddle and its ends in our DFT code, with the learned potential PET-MAD choosing the steps, 3 runs (81 atoms): 461 to 4,998 s each on 16 vCPUs (AMD EPYC, Intel Xeon).", "rev-vdW-DF2 relaxation of a slab in our DFT code (64 atoms): 82 s on 16 vCPUs (Intel Xeon).", "rev-vdW-DF2 single point on a slab in our DFT code, with a search for lower electronic states, 3 runs (64 to 81 atoms): 138 to 337 s each on 16 vCPUs (Intel Xeon).", "r²SCAN+rVV10 single point on a slab in our DFT code, with a search for lower electronic states, 2 runs (64 to 81 atoms): 241 to 705 s each on 16 vCPUs (AMD EPYC, Intel Xeon).", "optB88-vdW single point on a slab in our DFT code, with a search for lower electronic states, 2 runs (64 to 81 atoms): 245 to 277 s each on 16 vCPUs (Intel Xeon).", "RPBE single point on a slab in our DFT code, with a search for lower electronic states, 2 runs (64 to 81 atoms): 124 to 165 s each on 16 vCPUs (AMD EPYC, Intel Xeon).", "searches for saddles and their ends with a learned potential, and not DFT (81 atoms): 25 s on one shared H100.", "rev-vdW-DF2 force constants of an adsorbate by finite differences in our DFT code, 3 runs (81 atoms): 704 to 1,398 s each on 16 vCPUs (AMD EPYC, Intel Xeon)."]}